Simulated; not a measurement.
{"formula": "Ca3AsN", "space_group": "Pnma", "property": "doping limits", "method": {"name": "r²SCAN supercells of the charged native defects, at one k-point, corrected for their size, and set against HSE06's band edges", "program": "VASP 6.6.1, with our DFT code for the band edges and the permittivity, and pydefect 0.10.1 for the correction", "known_error": "Where two crystals' limits differed by 0.75 eV or more, the one with the lower value had reached the higher measured carrier density in 26 of 26 p-type pairs, mostly against three oxides, and 36 of 47 n-type ones, and in wide gaps the limits can be too hopeful by 0.7 eV or more."}, "notes": ["The limits are from vacancies of Ca, As and N; interstitial Ca, As and N; the antisites N on Ca, As on Ca, Ca on N and Ca on As. Net charges are in brackets, with any spin. With its electrons paired, each is taken at its usual charges, or, if it has none, at growing charges of both signs, up to one that is too great for it, and beyond 4 only as far as its ions' full charges lead. Unpaired electrons are tried where one of those states has a level for them. A listed state needn't be the defect's stable one anywhere in the gap, and at a high charge may include carriers that the host traps beside it. The supercell has 60 atoms, and its images lie 9.5 Å apart. There, at one mean-value k-point, away from Γ, VASP relaxed 147 defect structures with PBEsol, and then, with r²SCAN, each defect's best at each charge that it held. A relaxation stops, often at its first step in the second functional, once it is predicted to gain under 4 meV more in the first or 8 meV in the second, and that gain is counted. One that runs out of steps may have up to 50 meV left. The size correction (after Kumagai and Oba) uses a static permittivity of 23 to 26 by axis.", "A limit is the Fermi level at which the first of these native defects costs nothing, and says nothing of whether a dopant dissolves or is shallow.", "The remaining notes are on the crystal's structure and ground state.", "The gap in r²SCAN is typically 20 to 30% too narrow, by our tests."], "structure": {"cell": {"a": 6.699, "b": 9.502, "c": 6.701}, "sites": [["Ca", "4c", 0.0062, 0.25, 0.0396], ["Ca", "8d", 0.2186, 0.0204, 0.7186], ["As", "4c", 0.4834, 0.25, -0.0019], ["N", "4a", 0, 0, 0]], "relaxed_in": "r²SCAN", "starting_structure": "a measured one from the Crystallography Open Database"}, "values": {"host_band_gap_eV": 1.7, "p_type_limit_above_valence_band_eV": null, "n_type_limit_below_conduction_band_eV": -0.5, "growth_for_these_limits": "the best for each doping"}, "ground_state": {"method": "r²SCAN", "program": "our DFT code", "energy_above_hull_meV_per_atom": 0, "magnetic_order": "none"}, "notes_on_the_results": {"notes": ["Aligned by the mean electrostatic potential, HSE06's valence-band top lies 0.32 eV below r²SCAN's, and its conduction-band bottom 0.13 eV above r²SCAN's, whose gap is 1.25 eV with the supercell's settings. The chemical potentials are bounded by the crystal's competing phases, calculated in our DFT code with r²SCAN at 0 K, and by N₂ at 1000 K and 1 bar, with free energies from CODATA and the NIST-JANAF tables. Any lower form of its own formula is ignored.", "p-type limit: not settled, since the whole cell rearranged around one form of Ca on N (5+), which might pin first. The structures that did settle put it at −0.17 eV or more, counted from the valence-band top into the gap. Only with the Fermi level at that value would the N vacancy (2+, spin 1/2) cost nothing. This is with chemical potentials, counted from the elements at 0 K, of −1.34 eV for Ca, −1.43 eV for As and −1.03 eV for N, in equilibrium with N₂ gas at 1000 K and 1 bar and solid Ca₃As₂ from our own calculations.", "In that growth, with the Fermi level at the valence-band top, the formation energies, in the order in which the donors would pin it, are 0.34 eV for the N vacancy (2+, spin 1/2), 0.63 eV for the N vacancy (3+), 1.26 eV for the As vacancy (3+), 1.26 eV for the As vacancy (2+, spin 1/2), 3.65 eV for Ca on N (5+), 3.07 eV for Ca on N (4+, spin 1/2), 1.96 eV for interstitial Ca (2+), 3.70 eV for Ca on N (3+), 1.24 eV for the N vacancy (+), 4.06 eV for Ca on As (3+), 4.53 eV for interstitial As (3+), 1.75 eV for the As vacancy (+), 3.65 eV for interstitial As (2+, spin 1/2), 1.84 eV for interstitial N (+, spin 1), 4.84 eV for Ca on As (2+, spin 1/2), 2.63 eV for As on Ca (+), 2.98 eV for interstitial As (+), 3.60 eV for N on Ca (+) and 5.88 eV for Ca on As (+, spin 1). Where a defect costs more at a greater charge, by these energies it never takes that charge with the Fermi level in the gap. For a lower form of Ca on N (3+) and a lower form of Ca on N (4+, spin 1/2) there is only a rough estimate from PBEsol, by which each would pin the Fermi level later. Around the N vacancy (2+, spin 1/2), its 6 nearest Ca (at first 2.39 Å away) move about 0.15 Å outwards.", "n-type limit: −0.50 eV, counted from the conduction-band bottom into the gap, and so inside the band. Only with the Fermi level there would the Ca vacancy (2−) cost nothing. This is in the growth that favours n-type doping most, with chemical potentials, counted from the elements at 0 K, of 0.00 eV for Ca, −3.50 eV for As and −2.98 eV for N, in equilibrium with elemental Ca and solid Ca₅As₃ from the Materials Project.", "In that growth, with the Fermi level at the conduction-band bottom, the formation energies, in the order in which the acceptors would pin it, are 0.99 eV for the Ca vacancy (2−), 4.26 eV for As on Ca (3−), 4.69 eV for N on Ca (3−), 5.23 eV for Ca on As (3−), 4.28 eV for Ca on As (2−, spin 1/2), 4.89 eV for As on Ca (2−, spin 1/2), 4.93 eV for N on Ca (2−, spin 1/2), 2.66 eV for interstitial N (−), 3.06 eV for interstitial As (−), 3.74 eV for Ca on As (−, spin 2), 5.36 eV for N on Ca (−, spin 1), 5.64 eV for As on Ca (−) and 8.98 eV for Ca on N (−). Where a defect costs more at a greater charge, by these energies it never takes that charge with the Fermi level in the gap. For N on Ca (5−) there is only a rough estimate from PBEsol, by which it would pin the Fermi level later. Around the Ca vacancy (2−), its 2 nearest N (at first 2.40 Å away) move about 0.1 Å outwards.", "Interstitial N (3+), interstitial N (2+), N on Ca (3+), N on Ca (2+), As on Ca (3+), As on Ca (2+), Ca on As (5+) and Ca on As (4+) are left out, since each doesn't hold that charge here, and takes electrons from the valence band or from distant atoms. Ca on N (+), the N vacancy (3−), the N vacancy (−), the N vacancy (2−), the As vacancy (3−), the As vacancy (−), the As vacancy (2−), interstitial N (3−), interstitial N (2−), interstitial As (3−), interstitial As (2−), As on Ca (5−), As on Ca (4−), Ca on N (3−) and Ca on N (2−) are left out, since each doesn't hold that charge here, and gives electrons to the conduction band or to distant atoms. Whether a defect holds a charge was tested only in PBEsol or r²SCAN, so a state that is left out might be held with the Fermi level between r²SCAN's band edge and HSE06's. The n-type limit lies beyond r²SCAN's own band edge, so such a state could pin the Fermi level sooner. A hole or an electron in a wide orbital that is made of a band's own states is taken to move with that band's edge from r²SCAN to HSE06. The formation energies above include that change, which is 0.65 eV for interstitial As (+), 1.29 eV for interstitial As (3+), 0.65 eV for interstitial As (2+, spin 1/2), 0.26 eV for Ca on As (3−) and 0.13 eV for Ca on As (2−, spin 1/2)."]}, "run_times": {"this_property": ["Our DFT code, r²SCAN single point (20 atoms, 24 k-points): 12 s on 4 vCPUs (Intel Xeon).", "Our DFT code, HSE06 single point (20 atoms, 32 k-points): 69 s on 32 vCPUs (Intel Xeon).", "Our DFT code, r²SCAN single point with band energies (20 atoms, 54 k-points, bands at 4 k-points): 23 s on 4 vCPUs (Intel Xeon).", "Our DFT code, r²SCAN DFPT Γ-point phonons, permittivity and Born charges with their ground state (20 atoms, 72 k-points, further k-points of its own for the field's response): 3.4 min on 16 vCPUs (AMD EPYC).", "pydefect, finite-size charge corrections, 185 runs: 2 to 3 s each on 4 vCPUs, summing to 7.5 min.", "Its runs, timed or not, include those on the perfect crystal, and any on an element, but not those behind its hull of competing phases."]}}